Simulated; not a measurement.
{"formula": "CoInF6", "space_group": "P-1", "property": "dielectric response", "method": {"name": "r²SCAN+U (U = 2.3 eV on Co) finite displacements for the vibrations and the Born charges, by forces and Berry phases, and HSE06 perturbation theory for the electronic permittivity, at 0 K, in its magnetic order", "program": "dft", "known_error": "In our tests of this method on magnetic insulators in which HSE06 gave a value, most of them with a U, the electronic permittivity was typically 5% from the measured one (12 crystals, whose mean errors reached 10%), and the static one typically 7% (15, many measured at room temperature, whose mean errors reached 21%)."}, "notes": ["Perturbation theory here doesn't take r²SCAN with spin, so the electronic permittivity is HSE06's, on the same structure.", "The indices and the reflectance, at normal incidence, hold well below the gap and above the vibrations, and the polarisability is by Clausius and Mossotti's relation. A single permittivity is a mean over directions, and the single index and the reflectance follow from the mean electronic permittivity. The principal indices are listed lowest first, and the birefringence is their spread.", "Tensors have x along a and y in the plane of a and b, and a Born tensor is that of the atom at its site's listed position, with a row for each direction of the field. An element's sites are numbered in the structure's order.", "The listed frequencies are harmonic, at Γ and transverse, with each degenerate set given once. Stability away from Γ wasn't calculated.", "The remaining notes are on the crystal's structure and ground state.", "In our tests on five chlorides and bromides, the gap in r²SCAN with a U was up to 1.5 eV too narrow. We have tested no fluoride, whose gap may be several eV too narrow.", "r²SCAN+U can choose the wrong magnetic order, or give one to a crystal that really has none.", "With a U, an order of the d orbitals can distort a crystal far more than it really does."], "values": {"static_permittivity": 7.04, "electronic_permittivity": 2.48, "ionic_permittivity": 4.56, "refractive_index": 1.57, "principal_refractive_indices": [1.556, 1.571, 1.593], "birefringence": 0.037, "reflectance_below_the_gap": 0.05, "electronic_polarisability_Å3_per_formula_unit": 8.23, "static_permittivity_tensor": [[7.53, 0.1, 0.42], [0.1, 6.26, -0.48], [0.42, -0.48, 7.33]], "electronic_permittivity_tensor": [[2.47, 0.01, 0.02], [0.01, 2.43, -0.02], [0.02, -0.02, 2.53]], "born_charges_e": [{"site": "Co", "mean": 3.41, "tensor": [[3.47, 0.47, 0.05], [-0.32, 3.27, -0.1], [0.05, -0.1, 3.5]]}, {"site": "In", "mean": 3.58, "tensor": [[3.53, -0.49, 0.02], [0.46, 3.45, -0.06], [0.02, -0.04, 3.76]]}, {"site": "F1", "mean": -1.17, "tensor": [[-1.29, -0.41, 0.57], [-0.43, -1.02, 0.44], [0.57, 0.42, -1.2]]}, {"site": "F2", "mean": -1.18, "tensor": [[-1.48, 0.31, -0.69], [0.29, -0.85, 0.29], [-0.67, 0.3, -1.22]]}, {"site": "F3", "mean": -1.14, "tensor": [[-0.72, 0.11, 0.08], [0.07, -1.48, -0.65], [0.06, -0.65, -1.21]]}], "infrared_active_frequencies_cm-1": [137, 141, 159, 191, 196, 229, 341, 351, 360, 502, 508, 516], "permittivity_that_each_adds": [0.98, 0.57, 0.68, 0.28, 0.24, 0.29, 0.21, 0.22, 0.03, 0.35, 0.37, 0.36], "other_optical_frequencies_cm-1": [107, 129, 182, 234, 263, 288, 301, 425, 609], "highest_polar_longitudinal_frequency_cm-1": 644}, "structure": {"cell": {"a": 5.057, "b": 5.074, "c": 5.489, "alpha": 63.19, "beta": 62.9, "gamma": 60.79}, "sites": [["Co", "1a", 0, 0, 0], ["In", "1h", 0.5, 0.5, 0.5], ["F", "2i", 0.1019, 0.3712, 0.763], ["F", "2i", 0.2325, 0.8929, 0.2428], ["F", "2i", 0.3776, 0.7639, 0.7572]], "relaxed_in": "r²SCAN+U (U = 2.3 eV on Co)", "starting_structure": "a calculated one, made by putting other elements into a structure from the Materials Project or the Crystallography Open Database and relaxing it with the learned potential PET-OMat"}, "ground_state": {"method": "r²SCAN+U", "program": "dft", "energy_above_hull_meV_per_atom": 9, "magnetic_order": "antiferromagnetic"}, "notes_on_the_results": {"notes": ["Of the 4.56 that the ions add to the mean permittivity, 0.98 comes from the vibration at 137 cm⁻¹ (kinetic energy 79% F and 18% In), 0.68 from that at 159 cm⁻¹ (68% F and 31% In) and 0.57 from that at 141 cm⁻¹ (86% F and 14% In). The polar vibrations' mean frequency, weighted by what each adds and taken over inverse squares, is 184 cm⁻¹.", "The lowest optical vibration's kinetic energy is 100% F, and the highest one's 100% F.", "The structure's symmetry forbids piezoelectricity.", "For comparison, the crystal was relaxed again and calculated wholly in PBEsol, with a U of 3.32 eV on Co. Its volume there is 2.9% larger. Its gap on the k-mesh is then 1.84 eV. That gives a mean electronic permittivity of 2.94 and a static one of 7.94, with the lowest vibration at 84 cm⁻¹. That relaxation, and any run in PBEsol with phonons or Berry phases, count in this record's times, but not in its values.", "The remaining notes are on the crystal's structure and ground state.", "The crystal's relaxation began in space group R-3 with 8 atoms in the primitive cell, and didn't keep that symmetry."]}, "run_times": {"this_property": ["r²SCAN+U finite-difference Γ-point phonons with their ground state (16 atoms, 72 k-points, spin-polarised): 5.9 min on 16 vCPUs (AMD EPYC).", "r²SCAN+U single point with Berry-phase polarisation, 25 runs (16 atoms, 144 k-points, spin-polarised): 12 to 54 s each on 16 vCPUs, summing to 15 min.", "HSE06 single point (16 atoms, 24 k-points, spin-polarised): 8.0 min on 16 vCPUs (AMD EPYC).", "HSE06 DFPT permittivity and Born charges with their ground state (16 atoms, 24 k-points, further k-points of its own for the field's response, spin-polarised): 4.1 min on 32 vCPUs (AMD EPYC).", "PBEsol+U single point, 4 runs (16 atoms, spin-polarised): from 7 s (24 k-points, light settings) to 17 s (48 k-points) on 4 vCPUs (AMD EPYC), summing to 46 s.", "PBEsol+U single point (16 atoms, 192 k-points, spin-polarised): 17 s on 16 vCPUs (AMD EPYC).", "PBEsol+U search for the lowest filling of the orbitals, 2 runs (16 atoms, 12 k-points, spin-polarised, light settings): 7 to 34 s each on 4 vCPUs (AMD EPYC).", "PBEsol+U relaxation (16 atoms, 48 k-points, spin-polarised, 8 steps): 20 s on 16 vCPUs (AMD EPYC).", "PBEsol+U single point with band energies, 2 runs (16 atoms, 192 k-points, spin-polarised): 18 s (bands at 29 k-points) and 28 s (bands at 133 k-points) on 16 vCPUs (AMD EPYC).", "PBEsol+U DFPT Γ-point phonons, permittivity and Born charges with their ground state (16 atoms, 72 k-points, 288-point k-mesh for the field's response in a reduced basis, spin-polarised): 57 min on 16 vCPUs (AMD EPYC).", "Together these used 26 vCPU-hours."]}}